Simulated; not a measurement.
{"formula": "LaIrAuGe2", "space_group": "P4/nmm", "property": "orbital make-up of the electronic states", "method": {"name": "r²SCAN, with Löwdin's projections of the states", "program": "our DFT code", "known_error": "In our tests on 61 crystals, our DFT code and VASP agreed within 0.05 eV on a centre and 1 point on a share nine times in ten, but another choice of orbitals often changes a share by 10 to 60% of itself, and typically moves a centre by 0.1 eV, or by 0.3 for an early metal's d and 0.7 for a metal's p."}, "notes": ["Our DFT code projects the states on free atoms' orbitals, made orthogonal by Löwdin's method, and our own script averages over energy, so counts and shares are approximate.", "A shell's centre is the mean energy of the middle 80% of its filled states, over all its element's atoms, and its marks are the means around their 10% and 90% points. Its count includes its share of the bonds, so a formally empty shell has one too.", "Energies are from the Fermi level, and states are counted down to −12 eV, or −17 for La 5d, Ge 4s and Ge 4p. A shell may have gaps between its marks, so its centre is a mean and needn't be a level. Weight in a distant band can pull a mark far out, and the centre too.", "Densities of states are of both spins, and are converged to about 5%, except beside narrow peaks and in dips. Those at the Fermi level are averaged over about 0.1 eV, so beside a steep edge they take in its tail.", "The rest of the states lies in shells that aren't named, such as most elements' outer s, or in no orbital, as between the atoms. Most metals' empty p shells aren't projected on, so their neighbours' counts and shares take in part of that weight.", "The d shell of La is wide enough to take in part of the neighbours' states, so its weight in the filled states and at the Fermi level can be too high.", "The f shell of La is empty in the free atom, so its count is mixed in from other states, and its weight in the filled states and at the Fermi level depends much on the projection.", "These states are calculated without spin–orbit coupling, which would split Au 5d and Ir 5d."], "values": {"filled_shells": {"La 5d": {"electrons_per_atom": 2.1, "centre_eV": -2.7, "lower_mark_eV": -8.2, "upper_mark_eV": -0.3}, "La 4f": {"electrons_per_atom": 0.2, "centre_eV": -1.94, "lower_mark_eV": -5.6, "upper_mark_eV": -0.2}, "Ir 5d": {"electrons_per_atom": 8.1, "centre_eV": -2.89, "lower_mark_eV": -5.2, "upper_mark_eV": -1.1}, "Au 5d": {"electrons_per_atom": 9.6, "centre_eV": -4.92, "lower_mark_eV": -6.1, "upper_mark_eV": -3.2}, "Ge 4s": {"electrons_per_atom": 1.4, "centre_eV": -9.01, "lower_mark_eV": -10.5, "upper_mark_eV": -3.2}, "Ge 4p": {"electrons_per_atom": 2.8, "centre_eV": -3.44, "lower_mark_eV": -6.4, "upper_mark_eV": -0.6}}, "states_at_the_fermi_level_per_eV_per_atom": 0.49, "mean_states_per_eV_per_atom_in_ranges_from_the_fermi_level": {"−1.5 to 0 eV": 0.61, "−0.3 to 0 eV": 0.48, "0 to 0.3 eV": 0.44, "0 to 1.5 eV": 0.32}, "shares_at_the_fermi_level_percent": {"Ge 4p": 34, "La 5d": 26, "Ir 5d": 20, "Au 5d": 5, "La 4f": 4, "Ge 4s": 3, "the rest": 8}, "states_at_the_fermi_level_per_eV_per_atom_of_its_element": {"La 5d": 0.64, "La 4f": 0.11, "Ir 5d": 0.49, "Au 5d": 0.12, "Ge 4s": 0.036, "Ge 4p": 0.41}}, "structure": {"origin_choice": 2, "cell": {"a": 4.433, "c": 10.118}, "sites": [["La", "2c", 0.25, 0.25, 0.258], ["Ir", "2c", 0.25, 0.25, 0.6149], ["Au", "2a", 0.75, 0.25, 0], ["Ge", "2b", 0.75, 0.25, 0.5], ["Ge", "2c", 0.25, 0.25, 0.8525]], "relaxed_in": "r²SCAN", "starting_structure": "a calculated one from the Open Quantum Materials Database"}, "ground_state": {"method": "r²SCAN", "program": "our DFT code", "energy_above_hull_meV_per_atom": 0, "magnetic_order": "none"}, "notes_on_the_results": {"notes": ["Within 1.5 eV of the Fermi level the density of states, per eV and atom and averaged over about 0.1 eV, is highest (0.75) at −1.00 eV. Within 1.5 eV of the Fermi level it is lowest (0.23) at the upper end of that range."]}, "run_times": {"this_property": ["Our DFT code, r²SCAN single point with density of states (10 atoms, 256 k-points, 1,575-point k-mesh for the density of states): 21 s on 16 vCPUs (AMD EPYC)."]}}